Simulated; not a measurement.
{"formula": "CaIn2I4", "space_group": "C2/m", "property": "relaxed structure and formation energy", "method": {"name": "r²SCAN+rVV10", "program": "our DFT code"}, "notes": ["A learned potential took the relaxation's first steps, and DFT finished it. No distortion of lower symmetry was looked for, except any that an order of spins or orbitals brings, so the crystal may be unstable against one.", "The values with spin–orbit coupling rest on a further run, with no atom moved. All the others leave it out. In our tests on six compounds, our DFT code and VASP differed by 0.01 eV per atom on average in the coupling's effect on the formation energy.", "The hull is built from a list of measured and predicted phases of these elements, in the same method. Most of those were relaxed by a learned potential and then loosely by DFT, which in a few left the potential's cell as it was.", "A label such as I1 counts that element's sites, in the structure's order.", "The formation energy is relative to fcc Ca, fcc In and solid I₂.", "Our list of phases has no other structure of this formula, so none was compared.", "The gap of a halide in r²SCAN+rVV10 is typically 25 to 35% too narrow, by our tests."], "structure": {"cell": {"a": 14.932, "b": 4.579, "c": 10.129, "beta": 127.13}, "sites": [["Ca", "2a", 0, 0, 0], ["In", "4i", 0.4096, 0, 0.3022], ["I", "4i", 0.0872, 0, 0.3643], ["I", "4i", 0.3301, 0, 0.922]], "relaxed_in": "r²SCAN+rVV10", "before_relaxation": {"source": "a calculated one from the Alexandria database", "space_group": "C2/m", "cell": {"a": 15.655, "b": 4.626, "c": 10.069, "beta": 122.91}, "sites": [["Ca", "2a", 0, 0, 0], ["In", "4i", 0.3863, 0, 0.2922], ["I", "4i", 0.0574, 0, 0.348], ["I", "4i", 0.3398, 0, 0.9234]]}}, "values": {"formation_energy_eV_per_atom": -1.057, "energy_above_hull_meV_per_atom": 33, "cohesive_energy_eV_per_atom": 2.96, "band_gap_eV": 2.54, "gap_is_direct": false, "least_direct_gap_eV": 2.7, "density_g_per_cm3": 4.68, "volume_Å3_per_atom": 39.44, "magnetic_order": "none", "formation_energy_with_spin_orbit_eV_per_atom": -1.04, "band_gap_with_spin_orbit_eV": 2.48, "least_direct_gap_with_spin_orbit_eV": 2.63, "dimensions_of_bonding": 3, "is_polar": false, "nearest_neighbours_Å": {"Ca–I": 3.08, "In–In": 3.21}, "neighbours": {"Ca": "6 I (2 at 3.08 and 4 at 3.14 Å) [CaI₆ octahedron, angles 87 to 93°]", "In": "1 In at 3.21 Å and 5 I (2 at 3.26, 1 at 3.27 and 2 at 3.66 Å) [2 more I at 4.06 Å]", "I1": "1 Ca at 3.08 Å and 2 In at 3.26 Å", "I2": "2 Ca at 3.14 Å and 3 In (1 at 3.27 and 2 at 3.66 Å)"}, "lowest_mixture_of_other_formulas": [{"formula": "InI", "space_group": "Cmcm", "share_of_atoms": 0.571, "formation_energy_eV_per_atom": -0.522, "structure_is_from": "the Materials Project"}, {"formula": "CaI2", "space_group": "P-3m1", "share_of_atoms": 0.429, "formation_energy_eV_per_atom": -1.849, "structure_is_from": "the Materials Project"}], "energy_above_that_mixture_meV_per_atom": 33}, "notes_on_the_results": {"notes": ["Through its 6 I, Ca shares edges with 2 Ca and 6 In, and corners with 4 In. Through its 5 I, In shares edges with 3 Ca and 4 In, and corners with 2 Ca.", "The crystal's strongest bonds, judged by their lengths, formed layers before its relaxation, and now form a three-dimensional network. A bond that joins them, In–In, has shortened from 3.74 to 3.21 Å.", "No moments survive from a start with parallel spins.", "The band gap is indirect, from Γ to a point near k = (0.52, 0, −0.53). The least direct gap lies at a point near k = (0.38, 0, −0.38). Here k is in the reciprocal axes of the conventional cell."], "on_the_method": {"known_error": "On compounds with a large volume per atom in our tests, it missed measured formation enthalpies by 0.06 eV per atom and volumes by 1.7% on average. Its competing phases and elements may have used any of our builds. Put on one zero, their energies agreed within 0.13 meV per atom in nine of ten, but about one magnetic run in fifty ended in another state."}}, "run_times": {"relaxation_and_ground_state": ["The learned potential PET-MAD, first guess at the structure, which DFT may not use (7 atoms): 11 s on 4 vCPUs (AMD EPYC).", "Our DFT code, r²SCAN+rVV10 single point, 2 runs (7 atoms): 8 s (24 k-points) and 16 s (36 k-points, spin-polarised) on 4 vCPUs (Intel Xeon).", "Our DFT code, r²SCAN+rVV10 relaxation, 2 runs (7 atoms): 21 s (40 k-points, 5 steps) and 23 s (36 k-points, 9 steps) on 4 vCPUs (Intel Xeon).", "Our DFT code, r²SCAN+rVV10 relaxation (7 atoms, 144 k-points, 4 steps): 14 s on 16 vCPUs (Intel Xeon).", "Our DFT code, r²SCAN+rVV10 single point with band energies, 3 runs (7 atoms, 40 k-points): from 13 s (bands at 10 k-points) to 26 s (bands at 61 k-points) on 4 vCPUs (Intel Xeon), summing to 56 s.", "Our DFT code, r²SCAN+rVV10+SOC single point with band energies (7 atoms, 24 k-points, bands at 14 k-points): 7 s on 16 vCPUs (AMD EPYC).", "Together these used 15 vCPU-minutes."]}}